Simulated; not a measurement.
{"formula": "NiP2O6", "space_group": "C2/c", "property": "Bader charges", "method": {"name": "r²SCAN+U (U = 2.4 eV on Ni), with Bader's analysis of the density", "program": "our DFT code", "known_error": "In our tests on over 100 crystals, our DFT code's and VASP's mean charges of an element differed by 0.01 e in the median, and by about 0.3 e at most, in perchlorates, where our DFT code's match a calculation with all the electrons."}, "notes": ["Sites are numbered by element in the order of the structure's list, and are given only where an element's atoms differ by 0.05 e or more.", "A Bader charge is not an oxidation state: in a salt it's usually smaller, and in an alloy it also counts how the atoms share the space.", "Our own script averages the atoms' charges, and gives any maximum of the density on a bond between two like atoms of a non-metal or metalloid to those atoms.", "The remaining notes are on the crystal's structure and ground state.", "In our tests on oxides of divalent Mn or Ni, the gap in r²SCAN with a U was mostly too narrow, by up to 1.8 eV.", "r²SCAN+U can choose the wrong magnetic order, or give one to a crystal that really has none."], "structure": {"cell": {"a": 11.643, "b": 8.23, "c": 9.891, "beta": 118.56}, "sites": [["Ni", "4c", 0.25, 0.25, 0], ["Ni", "4e", 0, 0.5569, 0.25], ["P", "8f", 0.0104, 0.2392, 0.4773], ["P", "8f", 0.1974, 0.0081, 0.6977], ["O", "8f", 0.0334, 0.3826, 0.4057], ["O", "8f", 0.0485, 0.2576, 0.9164], ["O", "8f", 0.0753, 0.1089, 0.1522], ["O", "8f", 0.146, 0.1451, 0.5674], ["O", "8f", 0.2002, 0.4158, 0.823], ["O", "8f", 0.2346, 0.0755, 0.8505]], "relaxed_in": "r²SCAN+U (U = 2.4 eV on Ni)", "starting_structure": "a calculated one from the Materials Project"}, "values": {"mean_charges_e": {"Ni": 1.47, "P": 3.89, "O": -1.54}, "charges_of_unlike_sites_e": {"O1": -1.52, "O2": -1.51, "O3": -1.61, "O4": -1.6, "O5": -1.51, "O6": -1.52}, "mean_basin_volumes_Å3": {"Ni": 8.8, "P": 2.8, "O": 14.9}}, "ground_state": {"method": "r²SCAN+U", "program": "our DFT code", "energy_above_hull_meV_per_atom": 0, "magnetic_order": "antiferromagnetic"}, "run_times": {"this_property": ["Our DFT code, r²SCAN+U single point with Bader charges (72 atoms, 60 k-points, spin-polarised): 3.4 min on 16 vCPUs (AMD EPYC)."]}}